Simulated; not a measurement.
{"material": "α-In₂Se₃ (fourfold side down) on α-In₂Se₃ (fourfold side up), antiparallel, under a vertical pressure of 8 GPa", "series": ["α-In₂Se₃ (fourfold side down) on α-In₂Se₃ (fourfold side up), antiparallel: the vertical pressure changes"], "method": "Plane-wave PAW DFT in VASP, with static nuclei and a dipole correction, for a free-standing stack. It's relaxed in r²SCAN+rVV10 at 380 eV and 9×9 k-points, and again in each of rev-vdW-DF2, optB86b-vdW and LDA, on that method's own lattice. The lattice is the lone layer's. HSE06-D3(BJ) gives single points on the r²SCAN+rVV10 structures, at 380 eV and 9×9 k-points. Levels are generalised Kohn–Sham ones, on the mesh and the lines of symmetry, or for HSE06 on its mesh and at the main method's edges and valleys. Spin–orbit coupling is left out unless it's named, and starts with spin were tried in r²SCAN+rVV10. Each layer's type of structure is assumed, and it may never have been made in that form. The whole upper layer is shifted along the cell's long diagonal, and at each shift only its mean place in the plane is held. Each stacking keeps its symmetry, which in the hollows is threefold. Barriers and stresses are read from a Fourier series through those energies and slopes. The pressure is a constant force on the outermost atoms, whose work the energies include. Real bilayers switch by moving their walls, so the barrier gives no coercive field. The FFT grids are set by hand, so that compared runs share them, and VASP warns wherever one is under its accurate size.", "definitions": "In the eclipsed stacking the facing anions lie over each other, and the hollow ones are a third and two thirds of the cell's long diagonal from it. A stacking's letters are its planes' sites from the bottom, with capitals for the anions and a space between layers. Two layers are parallel if the sites run the same way from the first plane of each to its second. The binding energy is against the layers alone on the same lattice, per area of one interface, and a spacing is between the facing planes of atoms. The potential's step is the electrostatic potential in the vacuum above less that below, and so is positive where the dipole points up. An electron's vacuum level is that much higher below than above. The polarisation is the dipole per area, which is ε₀ times the step. The moved electrons are those that cross the middle of a gap as the layers are put together.", "known_errors": ["Against measurements, r²SCAN+rVV10's mean absolute error, as a share of their mean, is 16% for the steps of BN's and four dichalcogenides' parallel stacks of 2 to 6 layers (chiefly Wang et al., arXiv:2108.07659, and Cao et al., arXiv:2407.20303; 14 values, mostly too low; 18% in changes between like cases, with 13 of 16 the right way; mark met); 2.8% for a BN bilayer's steps up to 1.7 GPa (arXiv:2609.30491; 5 values, mostly too high; 13% in changes between like cases, with 10 of 10 the right way; mark met); 6% for the splittings at K between the layers of WSe₂ (2 values; 36% in changes between like cases, with 1 of 1 the right way; mark met); 7% for bilayers' shear modes (10 values, mostly too low; 29% in changes between like cases, with 4 of 4 the right way; mark met); 6% for their breathing modes (7 values, mostly too low; 48% in changes between like cases, with 5 of 5 the right way; mark met); 51% for a shear wall's width in WS₂ (Weston et al., arXiv:1911.12664, who don't define it; 1 value, too high; mark missed); 0.3% for hexagonal layers' lattice constants, against their bulk crystals' (11 values, mostly too high; 2.2% in changes between like cases, with 53 of 53 the right way; mark met); 1.6% for the distances between layers' middles, against their bulk crystals' (13 values, mostly too high; 3.4% in changes between like cases, with 67 of 67 the right way; mark met). The marks are our own, and were set beforehand.", "Barriers and binding energies weren't checked against measurements. In an early sample of these bilayers, the bridge's energy differs from the RPA's by 6% (40 cases, and 30% at worst) in r²SCAN+rVV10, and by 77% (40 cases, mostly above, and 124% at worst) in HSE06-D3(BJ). Neither the RPA nor HSE06-D3(BJ) has its own spacings, on which that energy depends steeply.", "The LDA has no long-range dispersion. Its binding energies in an early sample of bilayers differ from r²SCAN+rVV10's by 34% (144 cases, mostly below, and 50% at worst).", "In an early sample, Quantum ESPRESSO differs from VASP by 7% (47 cases, mostly below, and at worst −9.9 against +1.9 mV) in the step, and 11% (56 cases, mostly below, and 18% at worst) in the bridge's energy. Each such percentage is the sum of the differences' sizes over the sum of the values'. A later case can differ by more than the sample's worst.", "A Janus layer's own step differs between the codes through Quantum ESPRESSO's potentials, which were made for PBE. In one MoSSe layer its step is 11% under VASP's with PseudoDojo's and 5% over with SG15's, while harder potentials move VASP's by under 2%.", "Band edges and gaps weren't checked against measurements. These methods' gaps, HSE06's included, are usually under a free layer's quasiparticle gap.", "Sliding needn't be the easiest way out of a hollow, since a layer of this type can also change into its β form. "], "doubts": ["Some of these results are doubtful; see the notes after them."], "layers_from_the_bottom": [{"layer": "α-In₂Se₃ (fourfold side up)", "structure": "of α-In₂Se₃'s type", "r²SCAN+rVV10": {"own_lattice_constant_A": 4.028, "strain_percent": 0.0, "size_of_its_own_step_V": 1.364}}, {"layer": "α-In₂Se₃ (fourfold side down)", "structure": "of α-In₂Se₃'s type", "r²SCAN+rVV10": {"own_lattice_constant_A": 4.028, "strain_percent": 0.0, "size_of_its_own_step_V": 1.364}}], "symmetry": "The two hollow stackings are each other's mirror images, with the same energy and opposite dipoles. So only the first is listed, and the bridge and the eclipsed stacking have no vertical dipole.", "lattice_constant_A": {"r²SCAN+rVV10": 4.028, "rev-vdW-DF2": 4.057, "optB86b-vdW": 4.047, "LDA": 3.982}, "stackings": {"first hollow": {"sites": "AcBbA BcCaB", "spacing_A": {"r²SCAN+rVV10": 2.45, "rev-vdW-DF2": 2.354, "optB86b-vdW": 2.358, "LDA": 2.304}, "potential's_step_mV": {"r²SCAN+rVV10": 1.5, "rev-vdW-DF2": -9.6, "optB86b-vdW": -12.1, "LDA": -21.9, "HSE06-D3(BJ)": 8.4}, "upward_force_left_on_the_upper_layer_eV_per_A_per_cell": {"HSE06-D3(BJ)": -0.195}, "electrons_moved_up_1e12_per_cm2": {"r²SCAN+rVV10": [0.76]}, "rise_of_the_mean_potential_at_the_atoms_between_the_layers_mV": {"r²SCAN+rVV10": 7.6, "rev-vdW-DF2": -1.4, "rev-vdW-DF2 with spin–orbit coupling": -1.1, "optB86b-vdW": -4.1, "LDA": -13.6, "HSE06": 14.5}, "shear_mode_of_rigid_layers_per_cm": {"r²SCAN+rVV10": 27.8, "rev-vdW-DF2": 28.6, "optB86b-vdW": 28.6, "LDA": 29.5}, "breathing_mode_of_rigid_layers_per_cm": {"r²SCAN+rVV10": 46.9, "rev-vdW-DF2": 47.6, "optB86b-vdW": 47.5, "LDA": 49.0}, "gap_eV": {"r²SCAN+rVV10": 0.994, "rev-vdW-DF2": 0.532, "rev-vdW-DF2 with spin–orbit coupling": 0.526, "optB86b-vdW": 0.564, "LDA": 0.57, "HSE06": 1.327}, "valence_and_conduction_edges_against_the_vacuum_above_eV": {"r²SCAN+rVV10": [-6.846, -5.853], "rev-vdW-DF2": [-6.628, -6.096], "rev-vdW-DF2 with spin–orbit coupling": [-6.605, -6.079], "optB86b-vdW": [-6.59, -6.026], "LDA": [-6.621, -6.051], "HSE06": [-7.093, -5.766]}, "their_places": {"r²SCAN+rVV10": ["0.35 of the way from Γ to M, with 49% and 51% on the layers from the bottom", "Γ, with 42% and 57% on the layers from the bottom"], "rev-vdW-DF2 with spin–orbit coupling": ["0.39 of the way from Γ to M, with 15% and 85% on the layers from the bottom", "Γ, with 41% and 59% on the layers from the bottom"], "HSE06": ["0.35 of the way from Γ to M, with 71% and 29% on the layers from the bottom", "Γ, with 43% and 57% on the layers from the bottom"]}}, "bridge": {"sites": "midway between the hollows", "energy_over_the_first_hollow_meV_per_cell": {"r²SCAN+rVV10": 98.2, "LDA": 103.0, "HSE06-D3(BJ)": 111.57}, "spacing_A": {"r²SCAN+rVV10": 2.558, "LDA": 2.416}, "upward_force_left_on_the_upper_layer_eV_per_A_per_cell": {"HSE06-D3(BJ)": -0.186}}, "eclipsed": {"sites": "AcBbA AbBcA", "energy_over_the_first_hollow_meV_per_cell": {"r²SCAN+rVV10": 617.93, "rev-vdW-DF2": 650.09, "optB86b-vdW": 648.77, "LDA": 635.53, "HSE06-D3(BJ)": 694.91}, "spacing_A": {"r²SCAN+rVV10": 3.213, "rev-vdW-DF2": 3.154, "optB86b-vdW": 3.154, "LDA": 3.112}, "upward_force_left_on_the_upper_layer_eV_per_A_per_cell": {"HSE06-D3(BJ)": -0.154}}}, "sliding_between_the_hollows": {"change_in_the_step_from_the_first_to_the_second_mV": {"r²SCAN+rVV10": -3.0, "rev-vdW-DF2": 19.2, "optB86b-vdW": 24.2, "LDA": 43.7, "HSE06-D3(BJ)": -16.9}, "half_the_change_in_polarisation_pC_per_m": {"r²SCAN+rVV10": 0.013, "rev-vdW-DF2": 0.085, "optB86b-vdW": 0.107, "LDA": 0.193, "HSE06-D3(BJ)": 0.075}, "methods_agree_on_that_change's_sign": "no"}, "r²SCAN+rVV10_along_the_long_diagonal": {"shift_from_the_eclipsed_stacking_A": [0.0, 2.325, 3.488], "energy_meV_per_cell": [617.93, 0.0, 98.2], "spacing_A": [3.213, 2.45, 2.558], "potential's_step_mV": [0.0, 1.5, 0.0]}, "r²SCAN+rVV10_structure_in_the_first_hollow": {"cell_A": [[3.4881, -2.0138, 0.0], [3.4881, 2.0138, 0.0], [0.0, 0.0, 31.0]], "fractional_positions": {"Se": "0.0000 0.0000 0.2527; 0.3333 0.3333 0.3439; 0.0000 0.0000 0.4606; 0.3333 0.3333 0.5396; 0.6667 0.6667 0.6560; 0.3333 0.3333 0.7472", "In": "0.6667 0.6667 0.2926; 0.3333 0.3333 0.4231; 0.6667 0.6667 0.5769; 0.0000 0.0000 0.7073"}}, "notes_on_the_results": {"doubts": ["A layer's own planes slip into another stacking at these shifts from the eclipsed one, with these energies a cell over the first hollow: in r²SCAN+rVV10 at 1.2 Å (−386 meV) and 2.9 Å (−585 meV); in rev-vdW-DF2 at 1.2 Å (−547 meV) and 2.9 Å (−738 meV); in optB86b-vdW at 1.2 Å (−571 meV) and 2.9 Å (−765 meV); in LDA at 1.1 Å (−557 meV) and 2.9 Å (−761 meV). Holding its mean place shears it, which can set that off. Those points are left out below, and where one lies between the hollows no barrier, stress or wall is given. In the hollows the layers may keep their form only by symmetry."]}, "run_times": ["r²SCAN+rVV10 relaxation in VASP, 3 runs (5 atoms): 115 to 255 s each on 8 vCPUs (AMD EPYC, Intel Xeon).", "r²SCAN+rVV10 relaxation in VASP, 20 runs (5 to 10 atoms): 342 to 3,869 s each on 16 vCPUs (AMD EPYC, Intel Xeon).", "r²SCAN+rVV10 single point and bands in VASP (10 atoms): 274 s on 16 vCPUs (Intel Xeon).", "r²SCAN+rVV10 single points in VASP (10 atoms): 552 s on 16 vCPUs (Intel Xeon).", "rev-vdW-DF2 relaxation in VASP, 6 runs (5 to 10 atoms): 88 to 496 s each on 8 vCPUs (AMD EPYC, Intel Xeon).", "rev-vdW-DF2 relaxation in VASP, 7 runs (10 atoms): 1,124 to 1,867 s each on 16 vCPUs (AMD EPYC, Intel Xeon).", "rev-vdW-DF2 single point and bands in VASP (10 atoms): 172 s on 16 vCPUs (AMD EPYC).", "rev-vdW-DF2 single point and bands with spin–orbit coupling in VASP (10 atoms): 400 s on 32 vCPUs (Intel Xeon).", "rev-vdW-DF2 single points in VASP (10 atoms): 623 s on 8 vCPUs (Intel Xeon).", "optB86b-vdW relaxation in VASP, 6 runs (5 to 10 atoms): 81 to 564 s each on 8 vCPUs (AMD EPYC, Intel Xeon).", "optB86b-vdW relaxation in VASP, 6 runs (10 atoms): 1,101 to 1,860 s each on 16 vCPUs (AMD EPYC, Intel Xeon).", "optB86b-vdW single point and bands in VASP (10 atoms): 323 s on 16 vCPUs (AMD EPYC).", "optB86b-vdW single points in VASP (10 atoms): 324 s on 8 vCPUs (AMD EPYC).", "LDA relaxation in VASP, 6 runs (5 to 10 atoms): 32 to 310 s each on 8 vCPUs (AMD EPYC).", "LDA relaxation in VASP, 6 runs (10 atoms): 703 to 1,900 s each on 16 vCPUs (AMD EPYC, Intel Xeon).", "LDA single point and bands in VASP (10 atoms): 133 s on 16 vCPUs (AMD EPYC).", "LDA single points in VASP (10 atoms): 798 s on 8 vCPUs (AMD EPYC).", "HSE06-D3(BJ) single point in VASP, 3 runs (10 atoms): 3,100 to 6,350 s each on 32 vCPUs (AMD EPYC).", "r²SCAN+rVV10 single points with spin in VASP (10 atoms): 535 s on 16 vCPUs (AMD EPYC).", "r²SCAN+rVV10 single points of the layers, together and alone, in VASP (10 atoms): 262 s on 16 vCPUs (AMD EPYC)."]}